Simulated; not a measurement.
{"formula": "HfCo", "space_group": "Pm-3m", "property": "Bader charges", "method": {"name": "r²SCAN, with Bader's analysis of the density", "program": "our DFT code", "known_error": "In our tests on over 100 crystals, our DFT code's and VASP's mean charges of an element differed by 0.01 e in the median, and by about 0.3 e at most, in perchlorates, where our DFT code's match a calculation with all the electrons."}, "notes": ["A Bader charge is not an oxidation state: in a salt it's usually smaller, and in an alloy it also counts how the atoms share the space.", "Our own script averages the atoms' charges, and gives any maximum of the density on a bond between two like atoms of a non-metal or metalloid to those atoms.", "Electrons between the atoms, as in an electride, count as an atom's unless the density has a maximum there.", "The values leave out spin–orbit coupling.", "The remaining notes are on the crystal's structure and ground state.", "r²SCAN can give a metal moments that are too large, or that the real one lacks, and can choose the wrong order."], "values": {"mean_charges_e": {"Hf": 1.38, "Co": -1.38}, "mean_basin_volumes_Å3": {"Hf": 14.1, "Co": 17.7}}, "structure": {"cell": {"a": 3.169}, "sites": [["Hf", "1a", 0, 0, 0], ["Co", "1b", 0.5, 0.5, 0.5]], "relaxed_in": "r²SCAN", "starting_structure": "a measured one from the Crystallography Open Database"}, "ground_state": {"method": "r²SCAN", "program": "our DFT code", "energy_above_hull_meV_per_atom": 0, "magnetic_order": "ferromagnetic"}, "run_times": {"this_property": ["Our DFT code, r²SCAN single point with Bader charges (2 atoms, 6,912 k-points, spin-polarised): 25 s on 4 vCPUs (Intel Xeon)."]}}